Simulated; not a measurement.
{"formula": "LaRu3Si7", "space_group": "R-3c", "property": "plasma frequency and Fermi velocity", "method": {"name": "r²SCAN", "program": "The DFT code and BoltzTraP2 26.3.1", "known_error": "In our tests on 28 metals, its plasma frequencies missed the measured ones by 13% in the median and were mostly too high, most of all in the magnets Fe and FeSn, at 1.7 and 2.6 times the measured."}, "notes": ["BoltzTraP2 interpolated the bands from 489 irreducible k-points. The sums over the Fermi surface are at 300 K, without spin–orbit coupling. The plasma frequency is Drude's, unscreened. All electrons are taken to have one mean free path λ, which isn't calculated. Correlations that make electrons heavier are left out."], "structure": {"cell": {"a": 7.675, "c": 20.108}, "sites": [["La", "6b", 0, 0, 0], ["Ru", "18e", 0.33, 0, 0.25], ["Si", "6a", 0, 0, 0.25], ["Si", "36f", 0.0056, 0.1954, 0.1404]], "relaxed_in": "r²SCAN", "starting_structure": "a calculated one from the Alexandria database"}, "values": {"plasma_frequency_eV": 2.1, "rms_fermi_velocity_1e5_m_per_s": 2.91, "resistivity_times_mean_free_path_1e-16_ohm_m2": 35.3, "lowest_plasma_frequency_eV": 1.9, "highest_plasma_frequency_eV": 2.2, "resistivity_times_mean_free_path_along_best_axis_1e-16_ohm_m2": 31.8, "resistivity_times_mean_free_path_along_worst_axis_1e-16_ohm_m2": 45.1}, "ground_state": {"method": "r²SCAN", "program": "dft", "energy_above_hull_meV_per_atom": 132, "magnetic_order": "none"}, "notes_on_the_results": {"notes": ["The plasma frequency is 2.20 eV in the ab plane and 1.90 along c, with a root mean square of 2.10. On their own k-mesh, these sums have 0.31 states per eV and atom at the Fermi level.", "The resistivity times λ is 31.8 × 10⁻¹⁶ Ω m² in the ab plane and 45.1 along c, with a harmonic mean of 35.3."]}, "run_times": {"this_property": ["r²SCAN single point with band energies, 7 runs (22 atoms, 5×5×5 k-mesh): from 6 s (bands at 32 k-points) to 75 s (bands at 489 k-points) on 16 vCPUs, summing to 3.8 min.", "BoltzTraP2, band interpolation and Boltzmann transport, 4 runs (22 atoms, 8 bands): from 3 s (32 irreducible k-points) to 5 s (489 irreducible k-points) on 4 vCPUs (Intel Xeon), summing to 16 s.", "Together these used 61 vCPU-minutes."]}}